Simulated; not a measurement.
{"formula": "BaYb(CN2)Cl2", "space_group": "Cm", "property": "orbital make-up of the electronic states", "method": {"name": "r²SCAN, with Löwdin's projections of the states", "program": "our DFT code", "known_error": "In our tests on 61 crystals, our DFT code and VASP agreed within 0.05 eV on a centre and 1 point on a share nine times in ten, but another choice of orbitals often changes a share by 10 to 60% of itself, and typically moves a centre by 0.1 eV, or by 0.3 for an early metal's d and 0.7 for a metal's p."}, "notes": ["Our DFT code projects the states on free atoms' orbitals, made orthogonal by Löwdin's method, and our own script averages over energy, so counts and shares are approximate.", "A shell's centre is the mean energy of the middle 80% of its filled states, over all its element's atoms, and its marks are the means around their 10% and 90% points. Its count includes its share of the bonds, so a formally empty shell has one too.", "What a shell has below the lowest energy that is counted, as in the 2s bands of N, O and F, is left out, so its count can be short.", "Energies are from the valence-band top, and states are counted down to −12 eV, or −17 for Ba 5p. A shell may have gaps between its marks, so its centre is a mean and needn't be a level. Weight in a distant band can pull a mark far out, and the centre too.", "The shares of the highest filled and the lowest empty state are means over any states that are degenerate with them. Those within 0.3 eV can differ, since a flatter band nearby can outweigh that state.", "The rest of the states lies in shells that aren't named, such as most elements' outer s, or in no orbital, as between the atoms. At the lowest empty state it is so large that the named shells are a poor description. Most metals' empty p shells aren't projected on, so their neighbours' counts and shares take in part of that weight.", "The empty d shell of Ba is projected on for the shares, and not for the counts.", "The d shells of Ba and Yb are wide enough to take in part of the neighbours' states, so their weight in the filled states can be too high.", "These states are calculated without spin–orbit coupling, which would split Ba 5p and Yb 4f, and could mix or swap the make-up of the band edges.", "The remaining notes are on the crystal's structure and ground state.", "r²SCAN binds trivalent Yb too weakly, by about 0.6 eV for each Yb atom beyond its usual error, and divalent YbCl₂ by 0.4, in our tests against measurement.", "r²SCAN puts ytterbium's filled 4f states too high, so the real gap may be much wider than r²SCAN's.", "With spin–orbit coupling a gap in r²SCAN is usually too narrow, so it needn't be nearer the real one than the gap without."], "structure": {"cell": {"a": 9.657, "b": 4.237, "c": 7.375, "beta": 97.91}, "sites": [["Ba", "2a", 0, 0, 0], ["Yb", "2a", 0.3644, 0, 0.5432], ["C", "2a", 0.677, 0, 0.7411], ["N", "2a", 0.5612, 0, 0.7926], ["N", "2a", 0.7928, 0, 0.6886], ["Cl", "2a", 0.0511, 0, 0.4354], ["Cl", "2a", 0.3118, 0, 0.1528]], "relaxed_in": "r²SCAN", "starting_structure": "a calculated one from the Open Quantum Materials Database"}, "values": {"filled_shells": {"Ba 5p": {"electrons_per_atom": 5.8, "centre_eV": -15.01, "lower_mark_eV": -15.2, "upper_mark_eV": -14.0}, "Yb 5d": {"electrons_per_atom": 0.9, "centre_eV": -6.54, "lower_mark_eV": -8.7, "upper_mark_eV": -4.0}, "Yb 4f": {"electrons_per_atom": 13.9, "centre_eV": -0.09, "lower_mark_eV": -0.1, "upper_mark_eV": 0.0}, "C 2p": {"electrons_per_atom": 1.9, "centre_eV": -8.04, "lower_mark_eV": -8.3, "upper_mark_eV": -7.1}, "N 2p": {"electrons_per_atom": 4.0, "centre_eV": -6.24, "lower_mark_eV": -8.7, "upper_mark_eV": -4.0}, "Cl 3p": {"electrons_per_atom": 5.6, "centre_eV": -6.1, "lower_mark_eV": -6.9, "upper_mark_eV": -5.5}}, "shares_within_0.3_eV_of_the_valence_band_top_percent": {"Yb 4f": 99}, "shares_within_0.3_eV_of_the_conduction_band_bottom_percent": {"Ba 5d": 59, "Yb 5d": 10, "N 2p": 4, "C 2p": 4, "Cl 3p": 2, "Yb 4f": 1, "the rest": 21}, "shares_of_the_highest_filled_state_percent": {"Yb 4f": 97, "N 2p": 1, "Cl 3p": 1}, "shares_of_the_lowest_empty_state_percent": {"Ba 5d": 7, "Yb 5d": 4, "Yb 4f": 3, "N 2p": 1, "the rest": 85}}, "ground_state": {"method": "r²SCAN", "program": "our DFT code", "energy_above_hull_meV_per_atom": 84, "magnetic_order": "none"}, "notes_on_the_results": {"notes": ["The highest energy at which Ba 5p holds most of the states is −14.74 eV, and the next band begins 5.45 eV above that."]}, "run_times": {"this_property": ["Our DFT code, r²SCAN single point with density of states, 2 runs (7 atoms, 256 k-points, 1,568-point k-mesh for the density of states): 17 to 27 s each on 16 vCPUs (AMD EPYC).", "Of these, the runs added for the analysis of the shells (methods run: r²SCAN) used 7.2 vCPU-minutes.", "Of these, the runs added for the analysis of the band edges (methods run: r²SCAN) used 4.5 vCPU-minutes.", "A calculation may also rest on runs that weren't added for it."]}}